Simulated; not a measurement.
{"formula": "MgV2O6", "space_group": "Pbcn", "property": "Seebeck coefficient against doping and temperature", "of": {"carriers": "electrons"}, "method": {"name": "Boltzmann equation at a constant relaxation time, on HSE06's bands with spin–orbit coupling, as our own script fitted them to its levels and r²SCAN's", "program": "The DFT code and BoltzTraP2 26.3.1", "known_error": "In our only tests with gaps over 1 eV in r²SCAN, on three oxides and TiCoSb, whose gaps reach 2.2 eV, it fell short of all 14 measured coefficients, typically by a third. Our checks add no k-points between the lines that a note describes, so a value can occasionally be off by several times what they show, above all where many bands cross near an edge, as in a supercell."}, "notes": ["Each mass is that of one parabolic band with as many electrons and the same conductivity or Seebeck coefficient.", "The values without an axis are for grains of all orientations side by side.", "While one sign of carrier conducts, the coefficient depends on how the relaxation time changes with energy, and not on its length. The second set of values has scattering in proportion to the density of states, which in doped crystals missed measurements by more, nearly always falling short, and sometimes had the wrong sign.", "Doping only moves the Fermi level in the static crystal's bands, which is crude at 10²¹ per cm³. Phonon drag and polarons are left out, and whether the crystal can be so doped or so heated isn't calculated.", "The remaining notes are on the crystal's structure and ground state.", "A real form can lie above another if it is made at high pressure or temperature. DFT can also misrank two forms, as r²SCAN puts rutile above anatase, and hcp Co above bcc.", "In our tests on thirteen oxides of pentavalent V, the gap in r²SCAN was from 13% narrower than the measured one to 30% wider, and more often wider."], "caution": "Some of these results are doubtful; see the notes after them.", "values": {"net_doping_per_cm3": [1e+18, 1e+19, 1e+20, 1e+21], "seebeck_coefficient_microvolt_per_K": {"300 K": [-715, -517, -322, -148], "600 K": [-804, -605, -407, -214], "900 K": [-842, -644, -445, -248]}, "seebeck_coefficient_with_scattering_by_density_of_states_microvolt_per_K": {"300 K": [-646, -448, -252, -83], "600 K": [-744, -546, -348, -157], "900 K": [-796, -598, -400, -204]}, "seebeck_coefficient_by_axis_microvolt_per_K": {"a": {"300 K": [-687, -489, -295, -138], "600 K": [null, null, null, null], "900 K": [null, null, null, null]}, "b": {"300 K": [-699, -501, -305, -128], "600 K": [-782, -584, -386, -192], "900 K": [-824, -626, -428, -230]}, "c": {"300 K": [-733, -535, -339, -161], "600 K": [-813, -615, -417, -222], "900 K": [-847, -648, -450, -251]}}, "conductivity_over_relaxation_time_1e18_per_ohm_m_s": {"300 K": [0.0056, 0.056, 0.55, 4.6], "600 K": [0.0035, 0.035, 0.35, 3.2], "900 K": [0.0024, 0.024, 0.24, 2.2]}, "conductivity_over_relaxation_time_by_axis_1e18_per_ohm_m_s": {"a": {"300 K": [0.0019, 0.019, 0.18, 1.3], "600 K": [null, null, null, null], "900 K": [null, null, null, null]}, "b": {"300 K": [0.0061, 0.061, 0.59, 4.6], "600 K": [0.0032, 0.032, 0.32, 2.8], "900 K": [0.002, 0.02, 0.2, 1.8]}, "c": {"300 K": [0.0089, 0.089, 0.88, 8.0], "600 K": [0.0062, 0.062, 0.61, 5.7], "900 K": [0.0043, 0.043, 0.43, 4.1]}}, "fermi_level_above_the_conduction_band_bottom_eV": {"300 K": [-0.15, -0.09, -0.03, 0.04], "600 K": [-0.38, -0.26, -0.14, -0.01], "900 K": [-0.62, -0.44, -0.27, -0.08]}, "conductivity_mass_in_electron_masses": {"300 K": [5.0, 5.0, 5.1, 6.1], "600 K": [8.0, 8.0, 8.1, 8.9], "900 K": [12, 12, 12, 13]}, "seebeck_mass_in_electron_masses": {"300 K": [5.6, 5.6, 5.6, 6.0], "600 K": [5.5, 5.5, 5.5, 5.4], "900 K": [5.0, 5.0, 4.9, 4.8]}, "highest_power_factor_over_relaxation_time_1e10_W_per_m_K2_s": {"300 K": 10, "600 K": 14, "900 K": 14}, "doping_at_that_power_factor_per_cm3": {"300 K": 9e+20, "600 K": 1e+21, "900 K": 1e+21}, "seebeck_coefficient_at_that_power_factor_microvolt_per_K": {"300 K": -156, "600 K": -214, "900 K": -248}, "gap_of_these_bands_eV": 3.56}, "structure": {"cell": {"a": 13.548, "b": 5.57, "c": 4.8}, "sites": [["Mg", "4c", 0, 0.1825, 0.25], ["V", "8d", 0.1624, 0.3154, 0.7452], ["O", "8d", 0.0837, 0.1219, 0.6022], ["O", "8d", 0.0986, 0.401, 0.0476], ["O", "8d", 0.2464, 0.3617, 0.4021]], "relaxed_in": "r²SCAN", "starting_structure": "a calculated one from the Materials Project"}, "ground_state": {"method": "r²SCAN", "program": "dft", "energy_above_hull_meV_per_atom": 21, "magnetic_order": "none"}, "notes_on_the_results": {"notes": ["The bands are r²SCAN's, corrected by a fit to HSE06's own levels at 36 k-points. Near the edges the fit misses a point that is left out of it by about 5 meV, on average.", "The bands have a gap of 3.56 eV, against a gap of 2.49 eV in r²SCAN with spin–orbit coupling.", "The sums count the calculated bands' states within 1.2 eV of the band edges, with BoltzTraP2's limit on the Fermi function's argument (fd._FD_XMAX) set to 60. For the second set, our script finds the mean squared velocity at each energy in bins of 0.005 meV, on up to eight randomly shifted k-meshes.", "BoltzTraP2 interpolated the bands from 288 k-points that symmetry leaves distinct, and misses further points near the edges by about 1 meV. The crystal's lattice planes lie up to 13.5 Å apart, so each k-point near a band edge was put on a line of 16 across the zone, at right angles to those planes. As a check, the sums were repeated with lines of half as many, and with a Fourier series that is smoother from one line to the next, each time with other random shifts. That changes the given tables of Seebeck coefficients and conductivities by 5% or less, with a coefficient's size taken as at least 86 μV/K and at most 500. Any that it changes by over 5%, or doesn't give, is null, as is an axis's coefficient wherever its conductivity is. So is any mass or power factor that rests on one, or itself changes by over 10%, or whose best doping isn't settled.", "The highest power factor is sought among the dopings of 10¹⁷ to 10²¹ per cm³ that give the coefficient the carriers' own sign, and leave the Fermi level within 0.5 eV of the gap. At 600 and 900 K it is still rising at one of those limits.", "The remaining notes are on the crystal's structure and ground state.", "The crystal lies 21 meV per atom above another structure of this formula, one built by analogy with a form of NiV₂O₆, in space group C2/c.", "Another structure of this formula, a measured one (COD 1522587) in space group C2/m, lies 8 meV per atom below the crystal."]}, "run_times": {"this_property": ["r²SCAN+SOC single point with band energies, 11 runs (36 atoms, 24 k-points): from 17 s (bands at 4 k-points) to 2.5 min (bands at 47 k-points) on 16 vCPUs, summing to 12 min.", "Gaussian-process model of a hybrid's correction to the bands, 3 runs: 1 to 2 s each on 4 vCPUs (Intel Xeon), summing to 5 s.", "HSE06+SOC single point with band energies, 5 runs (36 atoms, 12 k-points, bands at 6 k-points, light settings): 2.2 to 4.5 min each on 32 vCPUs, summing to 15 min.", "BoltzTraP2, band interpolation and Boltzmann transport, 3 runs (36 atoms, 36 bands): from 29 s (159 irreducible k-points) to 38 s (288 irreducible k-points) on 4 vCPUs (AMD EPYC), summing to 1.7 min.", "Together these used 11 vCPU-hours."]}}